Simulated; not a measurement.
{"formula": "GaTi4N3", "space_group": "P6_3/mmc", "property": "orbital make-up of the electronic states", "method": {"name": "r²SCAN, with Löwdin's projections of the states", "program": "our DFT code", "known_error": "In our tests on 61 crystals, our DFT code and VASP agreed within 0.05 eV on a centre and 1 point on a share nine times in ten, but another choice of orbitals often changes a share by 10 to 60% of itself, and typically moves a centre by 0.1 eV, or by 0.3 for an early metal's d and 0.7 for a metal's p."}, "notes": ["Our DFT code projects the states on free atoms' orbitals, made orthogonal by Löwdin's method, and our own script averages over energy, so counts and shares are approximate.", "A shell's centre is the mean energy of the middle 80% of its filled states, over all its element's atoms, and its marks are the means around their 10% and 90% points. Its count includes its share of the bonds, so a formally empty shell has one too.", "What a shell has below the lowest energy that is counted, as in the 2s bands of N, O and F, is left out, so its count can be short.", "Energies are from the Fermi level, and states are counted down to −12 eV, or −17 for Ga 4s. A shell may have gaps between its marks, so its centre is a mean and needn't be a level. Weight in a distant band can pull a mark far out, and the centre too.", "Densities of states are of both spins, and are converged to about 5%, except beside narrow peaks and in dips. Those at the Fermi level are averaged over about 0.1 eV, so beside a steep edge they take in its tail.", "The rest of the states lies in shells that aren't named, such as most elements' outer s, or in no orbital, as between the atoms. Most metals' empty p shells aren't projected on, so their neighbours' counts and shares take in part of that weight."], "caution": "The crystal's structure or ground state is in some doubt; see the notes after the results.", "values": {"filled_shells": {"Ga 4s": {"electrons_per_atom": 1.2, "centre_eV": -6.38, "lower_mark_eV": -9.4, "upper_mark_eV": -3.0}, "Ga 4p": {"electrons_per_atom": 2.3, "centre_eV": -3.05, "lower_mark_eV": -7.5, "upper_mark_eV": -1.3}, "Ti 3d": {"electrons_per_atom": 2.6, "centre_eV": -3.29, "lower_mark_eV": -6.5, "upper_mark_eV": -0.5}, "N 2p": {"electrons_per_atom": 4.2, "centre_eV": -5.62, "lower_mark_eV": -7.1, "upper_mark_eV": -4.1}}, "states_at_the_fermi_level_per_eV_per_atom": 0.17, "mean_states_per_eV_per_atom_in_ranges_from_the_fermi_level": {"−1.5 to 0 eV": 0.35, "−0.3 to 0 eV": 0.24, "0 to 0.3 eV": 0.27, "0 to 1.5 eV": 0.6}, "shares_at_the_fermi_level_percent": {"Ti 3d": 91, "N 2p": 5, "Ga 4p": 3, "the rest": 2}, "states_at_the_fermi_level_per_eV_per_atom_of_its_element": {"Ga 4s": 0.006, "Ga 4p": 0.035, "Ti 3d": 0.31, "N 2p": 0.022}}, "structure": {"cell": {"a": 2.988, "c": 23.089}, "sites": [["Ga", "2c", "1/3", "2/3", 0.25], ["Ti", "4e", 0, 0, 0.156], ["Ti", "4f", "1/3", "2/3", 0.0545], ["N", "2a", 0, 0, 0], ["N", "4f", "1/3", "2/3", 0.6066]], "relaxed_in": "r²SCAN", "starting_structure": "a calculated one, made by putting other elements into a structure from the Materials Project or the Crystallography Open Database and relaxing it with the learned potential PET-OMat"}, "ground_state": {"method": "r²SCAN", "program": "our DFT code", "energy_above_hull_meV_per_atom": 0, "magnetic_order": "none"}, "notes_on_the_results": {"notes": ["Within 1.5 eV of the Fermi level the density of states, per eV and atom and averaged over about 0.1 eV, is highest (1.11) at the upper end of that range. Within 1.5 eV of the Fermi level it is lowest (0.17) at −0.05 eV.", "The remaining notes are on the crystal's structure and ground state.", "The ground state's bands, in r²SCAN, touch or overlap only slightly, and that functional can close a real gap."]}, "run_times": {"this_property": ["Our DFT code, r²SCAN single point with density of states (16 atoms, 588 k-points, 1,875-point k-mesh for the density of states): 21 s on 16 vCPUs (AMD EPYC)."]}}